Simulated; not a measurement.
{"formula": "NaPb2AlF8", "space_group": "P-1", "property": "spin–orbit splittings at the band edges", "method": {"name": "r²SCAN with spin–orbit coupling", "program": "dft", "known_error": "In our tests on 11 semiconductors with no atom heavier than tellurium, r²SCAN's split-off energies were typically 5% under the measured ones (in Carrier and Wei, arXiv:cond-mat/0403409), while its gaps are usually too narrow, and its spin splittings have had only one test against measurement (Sakano et al., arXiv:1205.3005)."}, "notes": ["The bands, and so the gap, were made self-consistent with spin–orbit coupling, with no atom moved.", "The crystal has an inversion, which with time reversal keeps every level twofold, so no band's spins are split.", "Coordinates of k are in the reciprocal axes of the conventional cell.", "The remaining notes are on the crystal's structure and ground state.", "Without spin–orbit coupling, the gap in r²SCAN of a halide of Tl or Pb is typically about 10% too narrow.", "With spin–orbit coupling a gap in r²SCAN is usually too narrow, so it needn't be nearer the real one than the gap without."], "caution": "The crystal's structure or ground state is in some doubt; see the notes after the results.", "structure": {"cell": {"a": 5.044, "b": 5.365, "c": 7.037, "alpha": 83.96, "beta": 101.75, "gamma": 95.14}, "sites": [["Na", "1a", 0, 0, 0], ["Pb", "2i", 0.3936, 0.5166, 0.7235], ["Al", "1b", 0, 0, 0.5], ["F", "2i", 0.1004, 0.7389, 0.3929], ["F", "2i", 0.1986, 0.8962, 0.7418], ["F", "2i", 0.2869, 0.1921, 0.4423], ["F", "2i", 0.2706, 0.3438, 0.0174]], "relaxed_in": "r²SCAN", "starting_structure": "a calculated one from the Alexandria database"}, "values": {"r²SCAN_gap_without_the_coupling_eV": 5.18, "r²SCAN_gap_with_the_coupling_eV": 4.83, "valence_top_at": "zone-boundary point k = (0.5, 0, −0.5)", "conduction_bottom_at": "zone-boundary point k = (0, 0.5, 0)", "valence_spin_splitting_meV": 0, "valence_spin_splitting_coefficient_α_eV_Å": 0, "conduction_spin_splitting_meV": 0, "conduction_spin_splitting_coefficient_α_eV_Å": 0}, "ground_state": {"method": "r²SCAN", "program": "dft", "energy_above_hull_meV_per_atom": 64, "magnetic_order": "none"}, "notes_on_the_results": {"notes": ["Without the coupling, neither edge is a threefold level that lies clear of the other bands, so no split-off energy is given.", "The remaining notes are on the crystal's structure and ground state.", "The crystal's relaxation moved far from the starting structure.", "Started from a learned potential's guess instead, DFT relaxes the crystal into another form, with space group P-1 and 16.28 Å³ per atom, which is 21 meV per atom lower, and which the energy above the hull doesn't count."]}, "run_times": {"this_property": ["r²SCAN+SOC single point with band energies (12 atoms, 60 k-points, with a search for the band edges over many further k-points): 19 s on 16 vCPUs (Intel Xeon)."]}}